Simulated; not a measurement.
{"formula": "Eu2W3O12", "space_group": "C2/c", "property": "a calculation that gave no result", "of": "the electronic and static permittivities, Born charges and optical vibrations at Γ", "method": {"name": "the dielectric response, starting from the crystal as relaxed in r²SCAN+D3", "program": "our DFT code", "in_general": "Perturbation theory gives the electronic permittivity and, except in most magnets, the Born charges. Where it can't take the ground state's functional, another stands in. Harmonic vibrations give the ions' part. Against measurements, r²SCAN's electronic permittivity was typically 5% off (HSE06's 2%), at worst 31% high or 66% low, and the top frequency 3%. Across 120 crystals, r²SCAN's static permittivity was typically 4% off below 20, and 21% above. Our DFT code gives the electrons' response and force constants. A repeat uses VASP. Our own scripts take slopes where runs give only forces or Berry phases, impose symmetry and sum rules, find the modes, and apply Gonze and Lee's formulas."}, "notes": ["Its times may leave out other runs that it had begun."], "structure": {"cell": {"a": 7.643, "b": 11.344, "c": 11.457, "beta": 109.31}, "sites": [["Eu", "8f", 0.1648, 0.1236, 0.0931], ["W", "4e", 0, 0.8682, 0.25], ["W", "8f", 0.1464, 0.3919, 0.5551], ["O", "8f", 0.0552, 0.2833, 0.4431], ["O", "8f", 0.0552, 0.4647, 0.9185], ["O", "8f", 0.1248, 0.2108, 0.8902], ["O", "8f", 0.137, 0.0444, 0.4551], ["O", "8f", 0.1698, 0.0419, 0.7222], ["O", "8f", 0.2271, 0.3153, 0.6989]], "relaxed_in": "r²SCAN+D3", "starting_structure": "a measured one from the Crystallography Open Database"}, "notes_on_the_results": {"notes": ["The electrons did not reach self-consistency."]}, "run_times": {"this_calculation": ["Our DFT code, r²SCAN+D3 single point with Berry-phase polarisation, 15 runs (34 atoms, 144 k-points, spin-polarised): 7.7 to 36 min each on 16 vCPUs, summing to 5.2 h.", "Our DFT code, r²SCAN+D3 single point with Berry-phase polarisation (34 atoms, 144 k-points, spin-polarised): 12 min on 32 vCPUs (AMD EPYC).", "Our DFT code, r²SCAN+D3 single point with Berry-phase polarisation, with its SCF unconverged, 25 runs (34 atoms, 144 k-points, spin-polarised): 10 to 29 min each on 16 vCPUs, summing to 7.8 h.", "Together these used 213 vCPU-hours."]}}